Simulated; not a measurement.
{"formula": "Na3WO4Cl", "space_group": "P4/nmm", "property": "the gap and the moments in a hybrid functional", "method": {"name": "a hybrid functional, starting from the crystal as relaxed in r²SCAN", "program": "dft", "settings": {"hybrid": "B3LYP"}, "run_in": "B3LYP", "as_run": ["The DFT code calculated the crystal as relaxed in r²SCAN, with no atom moved, in B3LYP, which has 20% exact exchange at every range, with parameters fitted to molecules."], "in_general": "Bands and any moments are made self-consistent in the hybrid from the ground state's magnetic order, with atoms held and without spin–orbit coupling. The less a crystal screens, the more exact exchange it needs. In our tests against 125 nonmagnetic solids' measured gaps, HSE06 was mostly nearer where PBE0 gave under 5 eV, which averaged 0.5 too wide. PBE0 was nearer above. Beyond 6.5 eV both fell short. The DFT code gives the levels and the moments, and our own scripts find the band edges among them."}, "notes": ["The DFT code calculated the crystal as relaxed in r²SCAN, with no atom moved, in B3LYP, which has 20% exact exchange at every range, with parameters fitted to molecules."], "structure": {"origin_choice": 2, "cell": {"a": 7.466, "c": 5.31}, "sites": [["Na", "2c", 0.25, 0.25, 0.3536], ["Na", "4d", 0, 0, 0], ["W", "2b", 0.75, 0.25, 0.5], ["O", "8i", 0.25, 0.5593, 0.298], ["Cl", "2c", 0.25, 0.25, 0.8386]], "relaxed_in": "r²SCAN", "starting_structure": "a measured one from the Crystallography Open Database"}, "values": {"band_gap_by_B3LYP_in_eV": 6.57}, "notes_on_the_results": {"notes": ["Band gap (B3LYP): 6.57 eV, indirect, from R to Γ. The least direct gap is 6.61 eV, at Γ. r²SCAN's own gap is 5.29 eV, from Z to Γ, and its least direct gap is 5.32 eV."]}, "run_times": {"this_calculation": ["B3LYP single point with band energies (18 atoms, 16 k-points, bands at 1 k-point): 12 s on 16 vCPUs (AMD EPYC)."]}}